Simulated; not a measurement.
{"step": "CH3CHC(O)CHCHCHCH* + O* → CH3CHC(O)CHCHCHC* + OH*", "face": "Rh(111)", "about": "Part of a network of reactions for the thermal atomic layer deposition of Rh on itself. The slab was cut from the crystal at rev-vdW-DF2's lattice (a = 3.811 Å), and is 6.6 Å thick, with its lowest 50% of atoms held. In rev-vdW-DF2's tests of this slab with Cl, CO and an adatom, a finer k-mesh than the energies' moved an energy of adsorption by up to 0.01 eV (0.6%), a wider cell (where the site was the same) by 0.04 eV (2.1%), and more held layers by 0.06 eV (3.0%), where the percentages are of those energies' mean size. The clean slab has no moment in rev-vdW-DF2, but r²SCAN+rVV10 has a magnetic state that is 3 meV an atom lower, which isn't used.", "method": "Plane-wave PAW DFT in our DFT code. rev-vdW-DF2 made the structures and vibrations, from starts that learned potentials proposed, and r²SCAN+rVV10, optB88-vdW and RPBE are single points on those structures. optB88-vdW is close kin to rev-vdW-DF2, so their agreement shows little, and RPBE has no dispersion, so it binds large fragments too weakly. A star marks what is adsorbed. Each fragment is alone in its cell on a clean face, where a film that grows is crowded and rough. Energies are electronic, with no zero-point energy unless they say so. The slab is Rh64, with its lowest 32 atoms held, in a cell of 1.01 nm² by 22.5 Å, with a dipole correction. Its k-mesh is 2×2 shifted for structures and 3×3 shifted for energies, which are extrapolated from a Gaussian smearing of 0.2 eV. Each energy had a search for lower electronic states. rev-vdW-DF2's also tested for a magnet, and the other methods have spin only where it found one. Wavenumbers are with the slab held still, so by the reduced mass the stretch of a bond to one of its atoms is too low, by up to about half where that atom is much the lighter. Reactants and products are each at their lowest found, and apart, from runs that aren't among those timed here. Atoms count as bonded within 1.22 times the sum of their covalent radii plus 0.1 Å, and hollows of different stacking aren't told apart.", "search": "The learned potential PET-MAD began 18 scans and 40 guesses with the bonds half made, and refined the lowest, which it also tried at 24 other places. Another learned potential climbed from 32 copies of the lowest tops. DFT tried 2 of the lowest paths, and a lower one may exist. Moves between sites and conformers are taken to be faster than the step. One calculator jumped between all these structures, which is the likely cause of any warning on its trajectory's energy.", "known_errors": ["Against 15 barriers of small molecules on Ru, Rh, Ir and NiAl, derived from measurements (three are those of functionals that match molecular beams, one of them RPBE), the mean absolute error was 0.41 eV (46% of the mean size) in rev-vdW-DF2, 0.50 (55%) in r²SCAN+rVV10, 0.35 (39%) in optB88-vdW and 0.16 (18%) in RPBE. On average rev-vdW-DF2 put the 7 from the gas 0.56 eV (77%) too low, the 5 splittings on the surface 0.29 eV (31%) too low and the 3 recombinations 0.28 eV (22%) too high. In rev-vdW-DF2, 29 differences between them of over 0.2 eV (0.87 on average) were 58% off, and 86% had the right sign. So rev-vdW-DF2 missed our pass mark (0.2 eV and 25%, with differences under 50% off and 85% right in sign). RPBE met it. Trends between faces are barely tested. No measured case had a halogen, a precursor or a large ligand, or was on Mo or a silicide.", "A random 162 steps were searched again on PET-MAD alone, about three times as hard and from another seed. In rev-vdW-DF2 its top was over 0.1 eV lower (about 14% of a typical barrier) in 24, and that much higher in 11. Only 10 of the lower ones were converged saddles that lead to the products, and those were at most 0.5 eV lower.", "As a test of the program alone, VASP made r²SCAN+rVV10 single points on the same structures for 1099 steps of smaller fragments without spin. Its barriers differed from our DFT code's by a mean 0.004 eV (0.6% of their mean size), and by at most 0.03."], "outcome": "The top is a saddle that was converged on DFT's forces, with a negative curvature along its mode. DFT relaxations from its two sides gave the structures before and after it. Those could stop at 0.05 eV/Å, so either may be a shelf and no true minimum.", "top_above_the_reactants_eV": {"rev-vdW-DF2": 1.28, "r²SCAN+rVV10": 1.35, "optB88-vdW": 1.32, "RPBE": 1.32, "range": "0.07 eV, 5% of their mean size (0.07 eV without RPBE)"}, "reaction_energy_eV": {"rev-vdW-DF2": 0.19, "r²SCAN+rVV10": 0.14, "optB88-vdW": 0.2, "RPBE": 0.2, "range": "0.06 eV, 33% of their mean size (0.06 eV without RPBE)", "signs": "agree"}, "rates": {"about": "By transition-state theory, at kT/h over the highest in free energy of the top and the two sides, with no tunnelling, diffusion or count of equivalent paths. Where two fragments meet, a constant is per site, and is to be multiplied by both coverages. The adsorbate's atoms vibrate harmonically on a rigid slab, with imaginary modes and those under 50 cm⁻¹ raised to that, which understates the entropy of what is loosely bound.", "°C": [200, 300, 400], "forward": {"rev-vdW-DF2_zero_point_change_to_the_top_eV": -0.15, "rev-vdW-DF2_prefactor_over_the_top_at_300_°C_per_s": "1.7e+13", "log10_rate_constant_per_s": {"rev-vdW-DF2": [1.2, 3.4, 4.9], "r²SCAN+rVV10": [0.4, 2.7, 4.3], "optB88-vdW": [0.7, 3.0, 4.6], "RPBE": [0.7, 3.0, 4.6], "range": [0.8, 0.7, 0.6], "range_without_RPBE": [0.8, 0.7, 0.6]}}, "backward": {"rev-vdW-DF2_zero_point_change_to_the_top_eV": -0.14, "rev-vdW-DF2_prefactor_over_the_top_at_300_°C_per_s": "5.4e+12", "log10_rate_constant_per_s": {"rev-vdW-DF2": [2.7, 4.4, 5.7], "r²SCAN+rVV10": [1.3, 3.3, 4.7], "optB88-vdW": [2.3, 4.1, 5.4], "RPBE": [2.3, 4.1, 5.4], "range": [1.4, 1.1, 1.0], "range_without_RPBE": [1.4, 1.1, 1.0]}}}, "in_rev-vdW-DF2": {"apart": {"CH3CHC(O)CHCHCHCH*": "C to 3 Rh; C to 1 Rh (×5); O to 1 Rh", "O*": "O to 3 Rh", "CH3CHC(O)CHCHCHC*": "C to 3 Rh; C to 1 Rh (×3); O to 1 Rh", "OH*": "O to 3 Rh"}, "along_the_path": {"before": {"eV_against_the_top_on_the_structures_mesh": -1.19, "parting_C1–H2_Å": 1.1, "forming_H2–O17_Å": 2.33, "bonded": "C to 2 Rh; C to 1 Rh (×5); O to 1 Rh; O to 3 Rh"}, "top": {"eV_against_the_top_on_the_structures_mesh": 0.0, "parting_C1–H2_Å": 1.43, "forming_H2–O17_Å": 1.25, "bonded": "C to 3 Rh; C to 1 Rh (×4); O to 1 Rh; O to 3 Rh"}, "after": {"eV_against_the_top_on_the_structures_mesh": -0.9, "parting_C1–H2_Å": 3.37, "forming_H2–O17_Å": 0.97, "bonded": "C to 3 Rh; C to 1 Rh (×5); O to 1 Rh; O to 3 Rh"}}, "at_the_top": {"bonds_to_the_slab_Å": {"C1–Rh(s)": [1.97, 2.18, 2.24], "C3–Rh(s)": [2.14], "C5–Rh(s)": [2.51], "C7–Rh(s)": [2.11], "O10–Rh(s)": [2.08], "C11–Rh(s)": [2.15], "O17–Rh(s)": [2.02, 2.14, 2.27]}, "own_bonds_Å": {"C1–C3": 1.44, "C3–C5": 1.45, "C5–C7": 1.44, "C7–C9": 1.47, "C9–O10": 1.31, "C9–C11": 1.46, "C11–C13": 1.51, "H2–O17": 1.25}, "bader_charge_e": -1.26, "bader_charges_e": {"C1": -0.43, "C3": -0.07, "C5": -0.07, "C7": -0.09, "C9": 0.68, "O10": -1.04, "C11": -0.08, "C13": 0.03, "O17": -0.85}, "work_function_eV": {"clean": 5.43, "with_it": 4.67}, "d_band_centre_of_the_bonded_atoms_when_clean_eV": -1.77, "largest_move_of_a_slab_atom_Å": 0.14, "wavenumbers_cm-1": "1679i 66 86 150 190 220 228 253 265 285 306 320 363 383 420 444 447 472 487 597 640 674 800 823 852 864 869 903 959 990 1021 1047 1123 1130 1183 1238 1277 1316 1340 1343 1355 1392 1412 1422 2885 2929 2975 2990 3007 3022 3029", "structure_Å": "C1 0.00 0.00 1.48; H2 1.38 -0.01 1.87; C3 -1.13 0.57 2.16; H4 -1.00 1.46 2.79; C5 -2.43 -0.07 2.17; H6 -3.28 0.55 2.48; C7 -2.64 -1.49 2.14; H8 -1.81 -2.14 2.44; C9 -3.98 -2.08 2.16; O10 -5.04 -1.32 2.11; C11 -4.12 -3.53 2.28; H12 -3.20 -4.03 2.62; C13 -5.38 -4.07 2.92; H14 -5.37 -3.87 4.00; H15 -5.46 -5.15 2.77; H16 -6.28 -3.59 2.51; O17 2.57 0.04 1.49; Rh(s) 0.00 -1.38 0.07; Rh(s) -1.41 1.04 0.09; Rh(s) 1.31 1.05 0.10; Rh(s) -2.68 -1.36 0.03; Rh(s) -5.39 -1.33 0.06; Rh(s) -4.06 -3.70 0.13; Rh(s) 2.70 -1.37 0.05; Rh(s) 4.01 1.02 0.04"}}, "run_times": ["a search for a fragment's poses with the learned potential PET-MAD (80 atoms): 496 s on 16 vCPUs (AMD EPYC).", "a search for a step's saddles with the learned potential PET-MAD (81 atoms): 1,478 s on 16 vCPUs (Intel Xeon).", "rev-vdW-DF2 search for a saddle and its ends in our DFT code, with the learned potential PET-MAD choosing the steps (81 atoms): 2,326 s on 16 vCPUs (Intel Xeon).", "rev-vdW-DF2 relaxation of a slab in our DFT code (64 atoms): 27 s on 16 vCPUs (AMD EPYC).", "rev-vdW-DF2 single point on a slab in our DFT code, with a search for lower electronic states, 3 runs (64 to 81 atoms): 21 to 1,002 s each on 16 vCPUs (AMD EPYC, Intel Xeon).", "r²SCAN+rVV10 single point on a slab in our DFT code, with a search for lower electronic states, 2 runs (64 to 81 atoms): 103 to 251 s each on 16 vCPUs (AMD EPYC).", "optB88-vdW single point on a slab in our DFT code, with a search for lower electronic states, 2 runs (64 to 81 atoms): 43 to 50 s each on 16 vCPUs (AMD EPYC).", "RPBE single point on a slab in our DFT code, with a search for lower electronic states, 2 runs (64 to 81 atoms): 26 to 44 s each on 16 vCPUs (AMD EPYC).", "searches for saddles and their ends with a learned potential, and not DFT (81 atoms): 12 s on one shared H100.", "rev-vdW-DF2 force constants of an adsorbate by finite differences in our DFT code, 3 runs (81 atoms): 758 to 1,676 s each on 16 vCPUs (Intel Xeon)."]}